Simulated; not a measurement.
{"formula": "Na8SnSb4", "space_group": "Fd-3m", "property": "lattice thermal conductivity", "of": {"temperature_K": 300}, "method": {"name": "the phonons' Boltzmann equation with three-phonon, four-phonon and isotope scattering, and wave-like tunnelling between branches, on forces from r²SCAN+rVV10", "program": "The DFT code, phono3py 4.13 and FourPhonon 1.3, with our own scripts for the force constants", "known_error": "In our test of r²SCAN near 300 K on 44 crystals that are bonded in three dimensions, it lay typically 13% above single crystals' measured values and 50% above polycrystals', and one in ten was off by a factor of 2."}, "notes": ["The conductivity is a mean over directions, for the perfect lattice as it is at 0 K, whether or not that survives to this temperature.", "The force constants were fitted to the forces in 30 randomly displaced supercells, with Born charges found by perturbation theory with r²SCAN.", "The strongest bonds set the cubic forces' share, which says little of a loosely held atom.", "The carriers' medians are weighted by the heat that each mode carries, and that of the free path needn't be the product of the other two. These medians follow whichever modes still carry the heat, so more scattering can raise them.", "Branches are counted from the lowest at each wavevector.", "The phonons' mesh has 343 wavevectors, and a listed mode's share of the heat is that of all its equivalent wavevectors together. The modes nearest Γ also stand for the longer waves that the mesh misses, so their shares, and those of the lowest frequencies, depend on the mesh.", "Tunnelling between branches is in the conductivity, and is left out of the shares of the heat and of the medians.", "An element's sites are numbered in the order in which the structure lists them.", "Wavevectors q are in the reciprocal axes of the conventional cell.", "The values leave out spin–orbit coupling.", "The remaining notes are on the crystal's structure and ground state.", "With spin–orbit coupling a gap in r²SCAN+rVV10 is usually too narrow, so it needn't be nearer the real one than the gap without."], "caution": "The crystal's structure or ground state is in some doubt; see the notes after the results.", "structure": {"origin_choice": 2, "cell": {"a": 14.717}, "sites": [["Na", "16c", 0, 0, 0], ["Na", "48f", 0.3963, 0.125, 0.125], ["Sn", "8a", 0.125, 0.125, 0.125], ["Sb", "32e", 0.2366, 0.2366, 0.2366]], "relaxed_in": "r²SCAN+rVV10", "starting_structure": "a measured one from the Crystallography Open Database"}, "values": {"conductivity_W_per_m_K": 0.95, "isotopically_pure_conductivity_W_per_m_K": 0.95, "conductivity_in_100_nm_grains_W_per_m_K": 0.72, "frequency_below_which_heat_is_carried_in_100_nm_grains_cm-1": {"50%": 28, "90%": 90}, "percent_of_heat_by_the_lowest_three_branches_in_100_nm_grains": 70, "lattice_thermal_diffusivity_mm2_per_s": 0.73, "isochoric_heat_capacity_MJ_per_m3_K": 1.31, "heat_carriers": {"median_free_path_nm": 29, "median_speed_km_per_s": 1.6, "median_lifetime_ps": 14, "percent_of_heat_capacity_that_carries_half_the_heat": 0.55}, "frequency_below_which_heat_is_carried_cm-1": {"50%": 20, "90%": 73}, "percent_of_heat_by_frequency_cm-1": {"0 to 20": 49, "20 to 40": 29, "40 to 60": 6, "60 to 80": 8, "80 to 100": 2, "100 to 120": 2, "over 120": 4}, "percent_of_heat_by_branch": {"1": 24, "2": 26, "3": 28, "4": 1, "5": 1, "6": 1, "7 to 78": 18}, "modes_that_carry_the_most_heat": [{"branch": 3, "at": "q = (1/7, 1/7, 1/7)", "equivalent_wavevectors": 8, "frequency_cm-1": 19, "speed_km_per_s": 3.3, "lifetime_ps": 29, "percent_of_heat": 9.4}, {"branch": 3, "at": "q = (2/7, 0, 0)", "equivalent_wavevectors": 6, "frequency_cm-1": 19, "speed_km_per_s": 2.9, "lifetime_ps": 40, "percent_of_heat": 7.0}, {"branch": 1, "at": "q = (1/7, 1/7, 1/7)", "equivalent_wavevectors": 8, "frequency_cm-1": 9, "speed_km_per_s": 1.6, "lifetime_ps": 80, "percent_of_heat": 5.9}, {"branch": 2, "at": "q = (1/7, 1/7, 1/7)", "equivalent_wavevectors": 8, "frequency_cm-1": 9, "speed_km_per_s": 1.6, "lifetime_ps": 80, "percent_of_heat": 5.9}, {"branch": 1, "at": "q = (3/7, 1/7, 1/7)", "equivalent_wavevectors": 24, "frequency_cm-1": 19, "speed_km_per_s": 1.9, "lifetime_ps": 20, "percent_of_heat": 4.4}, {"branch": 3, "at": "q = (3/7, 1/7, 1/7)", "equivalent_wavevectors": 24, "frequency_cm-1": 33, "speed_km_per_s": 2.6, "lifetime_ps": 10, "percent_of_heat": 4.3}, {"branch": 3, "at": "q = (2/7, 2/7, 0)", "equivalent_wavevectors": 12, "frequency_cm-1": 29, "speed_km_per_s": 2.6, "lifetime_ps": 13, "percent_of_heat": 3.0}, {"branch": 2, "at": "q = (3/7, 1/7, 1/7)", "equivalent_wavevectors": 24, "frequency_cm-1": 20, "speed_km_per_s": 1.6, "lifetime_ps": 18, "percent_of_heat": 3.0}], "heat_capacity_weighted_anharmonic_linewidth_percent_of_frequency": 3.5, "cubic_forces_at_classical_thermal_displacements_percent_of_harmonic": 25, "four_phonon_percent_of_heat_carrying_phonons_scattering": 10, "tunnelling_percent_of_conductivity": 22}, "ground_state": {"method": "r²SCAN+rVV10", "program": "dft", "energy_above_hull_meV_per_atom": 0, "magnetic_order": "none"}, "notes_on_the_results": {"notes": ["The conductivity would be 9% higher without four-phonon scattering, and unchanged in the relaxation-time approximation.", "Our own correction for the longest sound waves, which phono3py's mesh samples poorly, gives 13% of the conductivity.", "The grains' walls are taken to scatter every phonon. The conductivity in grains includes 0.20 W/(m K) of tunnelling, which was calculated again with the walls' scattering added to the modes' widths.", "Tunnelling isn't calculated again for the mean values without four-phonon scattering and with one isotope of each element, but is held at 0.21 W/(m K).", "By the fitted force constants, the lowest optical mode at Γ is 53 cm⁻¹, with 78% of its kinetic energy on Sb and 22% on Na (22% on Na2); and the lowest mode of the waves that double the cell, at L, is 24 cm⁻¹, moving the atoms mostly across the wavevector, with 61% of its kinetic energy on Sb, 21% on Sn and 18% on Na (12% on Na2). Under 40 cm⁻¹ the fit can be off by tens of cm⁻¹, and can hide a weak instability. A mode can be low because its atoms are heavy, so these shares needn't show which atom is held most loosely.", "A separate calculation of its harmonic spectrum, by frozen waves, found no imaginary mode at its own wavevectors.", "The remaining notes are on the crystal's structure and ground state.", "The ground state's band edges weren't searched for again with spin–orbit coupling, so its gap with that may be too wide.", "In r²SCAN+rVV10, a gap as narrow as this crystal's is often half the real one, or less."]}, "run_times": {"this_property": ["Drawing of randomly displaced supercells: 1 s on 4 vCPUs (AMD EPYC).", "r²SCAN+rVV10 single point, 34 runs: from 39 s (78 atoms, 12 k-points) to 3.5 min (130 atoms, 12 k-points) on 16 vCPUs (AMD EPYC), summing to 53 min.", "r²SCAN DFPT permittivity and Born charges with their ground state (26 atoms, 4×4×4 k-mesh, further k-points of its own for the field's response): 68 s on 16 vCPUs (AMD EPYC).", "phono3py and FourPhonon, phonon Boltzmann transport with three-phonon scattering and randomly sampled four-phonon processes, after a fit of force constants to given forces (26 atoms, 343 three-phonon q-points): 2.1 min on 16 vCPUs (AMD EPYC).", "Together these used 15 vCPU-hours."]}}